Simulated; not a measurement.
{"material": "amorphous Mg₀.₉Al₀.₁O₁.₀₅ on 4H-SiC", "family": "amorphous insulators on GaN and silicon carbide", "design": {"channel": "4H-SiC", "host": "Mg", "guest": "Al", "share": 0.1, "nitrogen": 0}, "what": "one cell of amorphous Mg₀.₉Al₀.₁O₁.₀₅", "formula": "Al6Mg58O67", "method": "Quenched from the melt with the learned potential PET-MAD, which also gave the vibrations, and relaxed with its cell in r²SCAN (our DFT code). The gap with vibrations is from one snapshot, so its difference from the gap at rest is noisy. A gap is at Γ. It passes over one filled level for every 20 anions, and up to as many empty ones that are spread over fewer than ten atoms. The optical permittivity is from r²SCAN in VASP.", "check_against_measurements": {"summary": "Barriers for holes were compared with 18 photoemission values from three groups, mostly of simple oxides on GaN. A change of insulator within one group's values was 0.63 eV off, against 1.03 eV for predicting no change, but among the metal oxides alone it was hardly better than predicting no change. Barriers for electrons failed the same check (1.6 eV off, no better than no change), and oxynitrides, the interface's own dipole and the other properties are unchecked.", "properties": {"barrier for holes": {"bar": "missed, with an error in a change of 0.63 eV, where 0.5 was allowed and predicting no change gives 1.03", "least_change_taken_as_resolved": "0.65 eV"}}, "failed": {"barrier for electrons": "an error in a change of 1.63 eV, against a bar of 0.50 and 1.60 for predicting no change"}}, "known_limit": "Against 12 measured cases on GaN and SiC, ten of this method's conduction edges were within about 0.8 eV, as often high as low. MgO's was about 3 eV too low, and that of an oxide of Al and Ti 1.5 eV too high. So a change in the barrier for electrons between insulators was no better than predicting none.", "caveats": ["By our own rule, a cell is partly crystallised if its cations' strongest Bragg peak is over half a perfect crystal's. Glassy ones have 0.15 to 0.4 of it, and some lie between.", "The hybrid's gaps of these glasses can miss those of real films by about 2 eV either way. Silica's is 9.9 eV against a measured 8.9 (Afanas'ev and Stesmans, 2000), and MgO's barriers on GaN are 2.3 eV for holes and 0.1 for electrons, against a measured 1.2 and 2.8 (Supardan and colleagues, 2019)."], "quench_ps": 14.7, "partly_crystallised": false, "density_g_cm3": 2.876, "optical_permittivity_zz": 2.838, "gap_ev": {"r2scan": 3.481, "hse06": 4.456, "dielectric_dependent_pbe0": 6.162, "dielectric_dependent_pbe0_with_vibrations": 6.113}, "cations": {"Al": {"anions_around": 4.333, "median_bond_angstrom": 1.8}, "Mg": {"anions_around": 4.483, "median_bond_angstrom": 2.018}}, "largest_force_left_ev_angstrom": 0.029, "structure_from_learned_potential": {"lattice_angstrom": [[11.509, 0.0, 0.0], [0.0, 11.509, 0.0], [0.0, 0.0, 11.509]], "sites_fractional": [["Mg", 0.5063, 0.6932, 0.3862], ["Mg", 0.5316, 0.4305, 0.0748], ["Mg", 0.9575, 0.2089, 0.8022], ["O", 0.4776, 0.5252, 0.3501], ["O", 0.6195, 0.7152, 0.517], ["Al", 0.7465, 0.0472, 0.9843], ["Mg", 0.0695, 0.4789, 0.4036], ["Al", 0.588, 0.0405, 0.4824], ["Mg", 0.8157, 0.395, 0.3817], ["O", 0.3618, 0.1239, 0.7553], ["O", 0.715, 0.1979, 0.0251], ["Mg", 0.9765, 0.2311, 0.2663], ["O", 0.67, 0.4771, 0.1626], ["O", 0.0695, 0.283, 0.9095], ["O", 0.5808, 0.7381, 0.2371], ["O", 0.8842, 0.7938, 0.4584], ["O", 0.0547, 0.0002, 0.809], ["O", 0.3967, 0.306, 0.5011], ["Mg", 0.5028, 0.4364, 0.5026], ["Mg", 0.4773, 0.2552, 0.35], ["Al", 0.0772, 0.6714, 0.8553], ["O", 0.3054, 0.6989, 0.2925], ["Mg", 0.3907, 0.6605, 0.6736], ["O", 0.1415, 0.5302, 0.1333], ["O", 0.8652, 0.9353, 0.9971], ["Mg", 0.259, 0.5039, 0.7726], ["Mg", 0.5849, 0.1353, 0.1558], ["O", 0.956, 0.0425, 0.2547], ["O", 0.3351, 0.1833, 0.27], ["Mg", 0.7216, 0.2864, 0.8738], ["O", 0.14, 0.5235, 0.8918], ["Mg", 0.7355, 0.6366, 0.2063], ["O", 0.8612, 0.3573, 0.7943], ["Mg", 0.647, 0.8305, 0.1089], ["Mg", 0.1719, 0.3787, 0.0431], ["Mg", 0.0065, 0.9446, 0.1253], ["Mg", 0.2637, 0.6319, 0.4494], ["Mg", 0.0866, 0.5858, 0.6026], ["O", 0.5615, 0.2612, 0.8041], ["O", 0.5515, 0.1014, 0.3344], ["Mg", 0.4989, 0.4348, 0.7984], ["Mg", 0.2963, 0.5237, 0.2378], ["O", 0.0824, 0.1975, 0.4032], ["O", 0.8475, 0.3031, 0.5242], ["Mg", 0.9863, 0.7361, 0.331], ["Mg", 0.6643, 0.8558, 0.7622], ["O", 0.2813, 0.2366, 0.9748], ["O", 0.1144, 0.2698, 0.1628], ["O", 0.2547, 0.5608, 0.6134], ["Mg", 0.1316, 0.6989, 0.1064], ["Mg", 0.3064, 0.0114, 0.0694], ["Mg", 0.5854, 0.6577, 0.9242], ["O", 0.4556, 0.8183, 0.7375], ["Al", 0.2367, 0.8401, 0.2731], ["Mg", 0.4434, 0.2289, 0.6486], ["Mg", 0.431, 0.1852, 0.8952], ["O", 0.6136, 0.4762, 0.9284], ["Mg", 0.3605, 0.7642, 0.8995], ["O", 0.7364, 0.5515, 0.3585], ["O", 0.3813, 0.7384, 0.5153], ["Mg", 0.4971, 0.9541, 0.9551], ["O", 0.6884, 0.9965, 0.1305], ["O", 0.9603, 0.4127, 0.3038], ["Mg", 0.3736, 0.2542, 0.1208], ["O", 0.6256, 0.3545, 0.4069], ["O", 0.353, 0.9133, 0.201], ["Mg", 0.3012, 0.8912, 0.5157], ["O", 0.7416, 0.0422, 0.4367], ["Mg", 0.718, 0.2154, 0.4614], ["Al", 0.0949, 0.0328, 0.6653], ["O", 0.5124, 0.7936, 0.0031], ["Mg", 0.154, 0.8982, 0.9077], ["Mg", 0.6513, 0.0992, 0.7292], ["O", 0.8075, 0.5731, 0.6148], ["O", 0.8424, 0.8523, 0.709], ["O", 0.8125, 0.115, 0.8275], ["Mg", 0.0618, 0.0268, 0.3944], ["O", 0.2112, 0.7432, 0.8206], ["O", 0.049, 0.7722, 0.9758], ["O", 0.2184, 0.9503, 0.6419], ["O", 0.3184, 0.3548, 0.7299], ["Mg", 0.2598, 0.392, 0.5569], ["Mg", 0.7753, 0.6669, 0.4743], ["O", 0.9953, 0.9845, 0.556], ["O", 0.7251, 0.6913, 0.04], ["O", 0.1398, 0.0081, 0.0481], ["O", 0.4581, 0.0982, 0.0434], ["O", 0.0857, 0.1874, 0.6784], ["Mg", 0.8869, 0.7428, 0.0191], ["Mg", 0.7631, 0.3219, 0.1337], ["O", 0.9129, 0.6066, 0.8969], ["O", 0.216, 0.9424, 0.3839], ["Mg", 0.645, 0.6086, 0.6493], ["Mg", 0.3451, 0.9583, 0.7497], ["Mg", 0.874, 0.4222, 0.6396], ["Mg", 0.8969, 0.9592, 0.829], ["O", 0.8781, 0.419, 0.048], ["O", 0.3972, 0.5813, 0.8532], ["Mg", 0.3881, 0.0298, 0.3279], ["Mg", 0.9748, 0.4332, 0.9025], ["Mg", 0.1205, 0.1693, 0.0266], ["O", 0.2945, 0.7112, 0.056], ["O", 0.0521, 0.4241, 0.5708], ["Mg", 0.2173, 0.2337, 0.7992], ["O", 0.4523, 0.9627, 0.4813], ["Mg", 0.8079, 0.9321, 0.5451], ["O", 0.7988, 0.238, 0.2781], ["Mg", 0.8475, 0.6765, 0.7509], ["Mg", 0.5196, 0.8365, 0.5776], ["O", 0.6429, 0.9518, 0.6203], ["Mg", 0.9856, 0.8154, 0.6005], ["Mg", 0.7872, 0.0585, 0.2734], ["O", 0.9107, 0.6656, 0.1877], ["O", 0.53, 0.2979, 0.1814], ["Mg", 0.2034, 0.2734, 0.3144], ["O", 0.3559, 0.44, 0.0924], ["O", 0.5928, 0.1666, 0.5763], ["Mg", 0.0127, 0.2579, 0.5401], ["O", 0.0172, 0.6874, 0.7095], ["Mg", 0.4238, 0.7611, 0.1538], ["Mg", 0.7713, 0.5334, 0.9804], ["Mg", 0.2913, 0.5623, 0.9911], ["O", 0.5102, 0.5159, 0.6484], ["O", 0.0944, 0.8185, 0.222], ["Al", 0.6129, 0.4684, 0.3051], ["O", 0.6412, 0.9858, 0.8771], ["O", 0.2312, 0.4427, 0.3781], ["O", 0.6784, 0.6911, 0.7905], ["O", 0.0879, 0.6469, 0.4425], ["O", 0.3297, 0.9348, 0.9172], ["Mg", 0.973, 0.5025, 0.1642]]}, "structure_after_r2scan": {"lattice_angstrom": [[11.538, 0.182, -0.002], [0.182, 11.451, -0.107], [-0.002, -0.107, 11.558]], "sites_fractional": [["Mg", 0.5041, 0.6965, 0.3911], ["Mg", 0.5326, 0.4269, 0.0782], ["Mg", 0.9575, 0.2093, 0.791], ["O", 0.4775, 0.5287, 0.3611], ["O", 0.6175, 0.7149, 0.5216], ["Al", 0.7415, 0.0356, 0.0015], ["Mg", 0.0685, 0.4876, 0.4059], ["Al", 0.584, 0.0446, 0.4827], ["Mg", 0.82, 0.3895, 0.3776], ["O", 0.3679, 0.1195, 0.7566], ["O", 0.7347, 0.1897, 0.0168], ["Mg", 0.9789, 0.2305, 0.2608], ["O", 0.6628, 0.4724, 0.1717], ["O", 0.068, 0.2789, 0.9024], ["O", 0.5774, 0.7337, 0.2409], ["O", 0.8776, 0.7966, 0.4554], ["O", 0.0476, 0.0041, 0.8072], ["O", 0.3947, 0.3068, 0.4983], ["Mg", 0.4991, 0.4355, 0.5077], ["Mg", 0.4762, 0.2587, 0.3463], ["Al", 0.0769, 0.6676, 0.8573], ["O", 0.3038, 0.7005, 0.2955], ["Mg", 0.3933, 0.6626, 0.6755], ["O", 0.1401, 0.5303, 0.1323], ["O", 0.8678, 0.9395, 0.9947], ["Mg", 0.265, 0.5049, 0.7717], ["Mg", 0.5685, 0.1188, 0.1653], ["O", 0.9559, 0.043, 0.255], ["O", 0.334, 0.1876, 0.2659], ["Mg", 0.7304, 0.273, 0.8656], ["O", 0.1439, 0.5169, 0.8923], ["Mg", 0.7384, 0.6279, 0.2044], ["O", 0.8608, 0.3656, 0.7952], ["Mg", 0.6408, 0.8257, 0.1165], ["Mg", 0.1735, 0.3787, 0.0385], ["Mg", 0.0071, 0.9468, 0.1228], ["Mg", 0.2675, 0.6316, 0.4504], ["Mg", 0.0952, 0.5881, 0.6066], ["O", 0.5617, 0.2615, 0.8101], ["O", 0.5429, 0.0977, 0.3366], ["Mg", 0.5104, 0.4362, 0.8037], ["Mg", 0.2891, 0.5271, 0.2347], ["O", 0.0847, 0.1983, 0.3975], ["O", 0.8522, 0.3068, 0.5249], ["Mg", 0.984, 0.7419, 0.3306], ["Mg", 0.6689, 0.8544, 0.7586], ["O", 0.2813, 0.2391, 0.972], ["O", 0.1124, 0.2719, 0.1562], ["O", 0.2624, 0.5608, 0.6121], ["Mg", 0.1298, 0.6991, 0.1079], ["Mg", 0.3066, 0.0053, 0.0679], ["Mg", 0.5873, 0.6581, 0.9271], ["O", 0.4626, 0.8199, 0.7436], ["Al", 0.2354, 0.8429, 0.2739], ["Mg", 0.4348, 0.2303, 0.6481], ["Mg", 0.4329, 0.1851, 0.8958], ["O", 0.6154, 0.4787, 0.9348], ["Mg", 0.3564, 0.7586, 0.9057], ["O", 0.7412, 0.5505, 0.3606], ["O", 0.3806, 0.7412, 0.5197], ["Mg", 0.4957, 0.9457, 0.9396], ["O", 0.6875, 0.9913, 0.1406], ["O", 0.9656, 0.4145, 0.3064], ["Mg", 0.3724, 0.254, 0.1181], ["O", 0.6248, 0.3542, 0.4089], ["O", 0.3505, 0.9134, 0.203], ["Mg", 0.2992, 0.8943, 0.5149], ["O", 0.7392, 0.0512, 0.4401], ["Mg", 0.7161, 0.2226, 0.4816], ["Al", 0.0909, 0.0294, 0.664], ["O", 0.5092, 0.7924, 0.0076], ["Mg", 0.1483, 0.8973, 0.9041], ["Mg", 0.6478, 0.1006, 0.7265], ["O", 0.8122, 0.5784, 0.6139], ["O", 0.8414, 0.8525, 0.7061], ["O", 0.81, 0.125, 0.786], ["Mg", 0.0598, 0.0287, 0.3933], ["O", 0.2123, 0.7324, 0.8222], ["O", 0.049, 0.7717, 0.9775], ["O", 0.2165, 0.9449, 0.646], ["O", 0.3116, 0.3502, 0.7233], ["Mg", 0.2555, 0.3915, 0.5546], ["Mg", 0.7739, 0.6699, 0.4745], ["O", 0.9958, 0.9807, 0.5528], ["O", 0.7269, 0.689, 0.042], ["O", 0.1393, 0.008, 0.0466], ["O", 0.4573, 0.0876, 0.0379], ["O", 0.0875, 0.185, 0.6718], ["Mg", 0.8872, 0.7406, 0.021], ["Mg", 0.7606, 0.3197, 0.1286], ["O", 0.9189, 0.6072, 0.895], ["O", 0.2163, 0.9487, 0.384], ["Mg", 0.6485, 0.6089, 0.6512], ["Mg", 0.3426, 0.9558, 0.7508], ["Mg", 0.8783, 0.427, 0.6403], ["Mg", 0.8875, 0.9689, 0.8225], ["O", 0.877, 0.423, 0.0488], ["O", 0.4002, 0.5782, 0.8557], ["Mg", 0.3786, 0.0336, 0.3325], ["Mg", 0.9772, 0.4312, 0.903], ["Mg", 0.1192, 0.1692, 0.0203], ["O", 0.2941, 0.7072, 0.0608], ["O", 0.0599, 0.4265, 0.57], ["Mg", 0.2156, 0.2332, 0.796], ["O", 0.4485, 0.9675, 0.4858], ["Mg", 0.8078, 0.9382, 0.5462], ["O", 0.8045, 0.2427, 0.2728], ["Mg", 0.8517, 0.6795, 0.7505], ["Mg", 0.5181, 0.8411, 0.5811], ["O", 0.6408, 0.9538, 0.6192], ["Mg", 0.9847, 0.8089, 0.5931], ["Mg", 0.7892, 0.0673, 0.2789], ["O", 0.912, 0.6671, 0.1895], ["O", 0.5303, 0.2862, 0.1722], ["Mg", 0.1992, 0.2789, 0.3086], ["O", 0.3572, 0.4386, 0.0937], ["O", 0.5865, 0.1711, 0.5793], ["Mg", 0.0182, 0.2607, 0.5356], ["O", 0.0193, 0.6889, 0.7119], ["Mg", 0.4223, 0.758, 0.1573], ["Mg", 0.7757, 0.5329, 0.9644], ["Mg", 0.2929, 0.5587, 0.9908], ["O", 0.5171, 0.5143, 0.6541], ["O", 0.0938, 0.8215, 0.2243], ["Al", 0.6147, 0.4745, 0.3158], ["O", 0.6495, 0.9828, 0.8815], ["O", 0.2297, 0.4482, 0.3751], ["O", 0.6834, 0.689, 0.7954], ["O", 0.0878, 0.6568, 0.4507], ["O", 0.3238, 0.9292, 0.9147], ["Mg", 0.9742, 0.5, 0.1658]]}, "run_times": ["r²SCAN and HSE06 on the channel's crystal in our DFT code (8 atoms): 8 s on 16 vCPUs (Intel Xeon).", "melt, quench and vibrations of the glass with PET-MAD, 6 runs (131 atoms): 1,140 to 2,102 s each on 4 vCPUs (AMD EPYC, Intel Xeon).", "r²SCAN relaxation of the glass in our DFT code, 6 runs (131 atoms): 103 to 447 s each on 16 vCPUs (AMD EPYC, Intel Xeon).", "levels of the glass in our DFT code, once with HSE06 and twice with dielectric-dependent PBE0, 6 runs (131 atoms): 285 to 595 s each on 16 vCPUs (AMD EPYC).", "melt and quench of the insulator on the channel with PET-MAD, 10 runs (303 atoms): 625 to 1,779 s each on 16 vCPUs (AMD EPYC, Intel Xeon).", "r²SCAN relaxation of the stack in our DFT code, 10 runs (399 atoms): 185 to 475 s each on 16 vCPUs (Intel Xeon)."]}